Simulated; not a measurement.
{"formula": "CaLa4Te5", "space_group": "I4/m", "property": "relaxed structure and formation energy", "method": {"name": "r²SCAN+rVV10", "program": "dft"}, "notes": ["A learned potential took the relaxation's first steps, and DFT finished it. No distortion of lower symmetry was looked for, except any that an order of spins or orbitals brings, so the crystal may be unstable against one.", "The values with spin–orbit coupling rest on a further run, with no atom moved. All the others leave it out.", "The hull is built from a list of measured and predicted phases of these elements, in the same method. Most of those were relaxed by a learned potential and then loosely by DFT, which in a few left the potential's cell as it was.", "The states at the Fermi level are averaged over about 0.1 eV.", "A label such as Te1 counts that element's sites, in the structure's order.", "The formation energy is relative to fcc Ca, double hcp La and trigonal Te."], "structure": {"cell": {"a": 10.176, "c": 6.44}, "sites": [["Ca", "2a", 0, 0, 0], ["La", "8h", 0.1962, 0.4023, 0], ["Te", "2b", 0, 0, 0.5], ["Te", "8h", 0.0993, 0.7085, 0]], "relaxed_in": "r²SCAN+rVV10", "before_relaxation": {"source": "a calculated one from the Alexandria database", "space_group": "I4/m", "cell": {"a": 10.215, "c": 6.466}, "sites": [["Ca", "2a", 0, 0, 0], ["La", "8h", 0.1969, 0.402, 0], ["Te", "2b", 0, 0, 0.5], ["Te", "8h", 0.0993, 0.7074, 0]]}}, "values": {"formation_energy_eV_per_atom": -1.839, "energy_above_hull_meV_per_atom": 20, "cohesive_energy_eV_per_atom": 5.0, "band_gap_eV": 0.0, "states_at_fermi_level_per_eV_per_atom": 0.55, "unenhanced_sommerfeld_coefficient_mJ_per_K2_per_mol_of_atoms": 1.3, "density_g_per_cm3": 6.14, "volume_Å3_per_atom": 33.34, "magnetic_order": "none", "formation_energy_with_spin_orbit_eV_per_atom": -1.832, "band_gap_with_spin_orbit_eV": 0.0, "states_at_fermi_level_with_spin_orbit_per_eV_per_atom": 0.55, "dimensions_of_bonding": 3, "is_polar": false, "nearest_neighbours_Å": {"Ca–Te": 3.13, "La–Te": 3.21}, "neighbours": {"Ca": "6 Te (4 at 3.13 and 2 at 3.22 Å) [CaTe₆ octahedron]", "La": "6 Te at 3.21 to 3.27 Å [LaTe₆ octahedron, angles 87 to 93°]", "Te1": "2 Ca at 3.22 Å and 4 La at 3.25 Å", "Te2": "1 Ca at 3.13 Å and 5 La at 3.21 to 3.27 Å"}, "lowest_mixture_of_other_formulas": [{"formula": "LaTe", "space_group": "Fm-3m", "share_of_atoms": 0.8, "formation_energy_eV_per_atom": -1.842, "structure_is_from": "the Materials Project"}, {"formula": "CaTe", "space_group": "Fm-3m", "share_of_atoms": 0.2, "formation_energy_eV_per_atom": -1.927, "structure_is_from": "the Materials Project"}], "energy_above_that_mixture_meV_per_atom": 20}, "notes_on_the_results": {"notes": ["Through its 6 Te, Ca shares edges with 12 La, and corners with 2 Ca (Ca–Te–Ca 180°) and 4 La. Through its 6 Te, La shares edges with 3 Ca and 9 La, and corners with 1 Ca and 5 La (La–Te–La 176 to 180°).", "Another structure of this formula, one from Alexandria in space group I4/mmm, lies 6 meV per atom below the crystal. That structure has a formation energy of −1.845 eV per atom and 33.4 Å³ per atom, and is listed with 10 atoms in its primitive cell. On its own mesh of k-points, that structure's gap is zero in r²SCAN+rVV10.", "No lower state came from starting with parallel or opposed spins."], "on_the_method": {"known_error": "On compounds with a large volume per atom in our tests, it missed measured formation enthalpies by 0.06 eV per atom and volumes by 1.7% on average. Its competing phases and elements may have used any of our builds. Put on one zero, their energies agreed within 0.13 meV per atom in nine of ten, but about one magnetic run in fifty ended in another state."}}, "run_times": {"relaxation_and_ground_state": ["The learned potential PET-MAD, first guess at the structure, which DFT may not use (10 atoms): 9 s on 4 vCPUs (Intel Xeon).", "r²SCAN+rVV10 single point, 2 runs (10 atoms): 18 s (96 k-points, light settings) and 24 s (32 k-points, spin-polarised) on 4 vCPUs (Intel Xeon).", "r²SCAN+rVV10 single point, 9 runs: from 4 s to 29 s (both of those: 10 atoms, 96 k-points, spin-polarised, light settings) on 16 vCPUs, summing to 1.9 min.", "r²SCAN+rVV10 relaxation (10 atoms, 108 k-points, 5 steps): 7 s on 16 vCPUs (AMD EPYC).", "r²SCAN+rVV10 single point with band energies (10 atoms, 160 k-points, bands at 107 k-points): 32 s on 16 vCPUs (Intel Xeon).", "r²SCAN+rVV10 single point with density of states (10 atoms, 81 k-points, 648-point k-mesh for the density of states): 8 s on 16 vCPUs (AMD EPYC).", "r²SCAN+rVV10+SOC single point with density of states (10 atoms, 81 k-points, 648-point k-mesh for the density of states): 24 s on 16 vCPUs (AMD EPYC).", "Together these used 53 vCPU-minutes."]}}